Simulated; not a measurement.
{"formula": "V2Te3", "space_group": "C2/m", "property": "altermagnetism and spin splitting", "method": {"name": "r²SCAN+rVV10", "program": "dft", "known_error": "Its classing of a given order agreed with a second analysis for all 137 antiferromagnets in our tests, so it is as sure as the calculated order and structure."}, "notes": ["In the calculated order, spins are opposed in all of the V1–V1 pairs at 2.69 Å and in all of the V2–V2 pairs at 2.88 Å. An element's sites are numbered as they come in the structure. The real crystal's pattern can be another.", "The values leave out spin–orbit coupling.", "The remaining notes are on the crystal's structure and ground state.", "Without a U, the gap in r²SCAN+rVV10 of a compound with moments on an open d shell can be several times too narrow.", "r²SCAN+rVV10 can choose the wrong magnetic order, or give one to a crystal that really has none."], "structure": {"cell": {"a": 14.426, "b": 3.519, "c": 12.244, "beta": 123.84}, "sites": [["V", "4i", 0.0769, 0, 0.1306], ["V", "4i", 0.2657, 0, 0.602], ["Te", "4i", 0.0756, 0, 0.3548], ["Te", "4i", 0.3029, 0, 0.2911], ["Te", "4i", 0.3973, 0, 0.0261]], "relaxed_in": "r²SCAN+rVV10", "starting_structure": "a calculated one from the Open Quantum Materials Database"}, "values": {"is_altermagnet": false, "largest_spin_moment_within_a_sphere_μB": 1.65}, "ground_state": {"method": "r²SCAN+rVV10", "program": "dft", "energy_above_hull_meV_per_atom": 145, "magnetic_order": "antiferromagnetic"}, "notes_on_the_results": {"notes": ["It isn't an altermagnet, since an inversion takes one spin's atoms to the other's, which makes the two spins' bands the same at every k-point. None of the orders that were searched is one.", "The remaining notes are on the crystal's structure and ground state.", "Another structure of this formula, one built by analogy in space group P-1, lies 140 meV per atom below the crystal."]}}